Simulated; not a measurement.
{"formula": "KAgPaTe3", "space_group": "Cmcm", "property": "magnetic ground state among collinear orders", "method": {"name": "r²SCAN+rVV10", "program": "dft", "known_error": "On compounds of Ce, Yb and the actinides in our tests, it told rightly whether a magnet has a net moment or is an antiferromagnet in 29 of 41, and gave moments to 30 of 43 that have no magnetic order. Its competing phases and elements may have used any of our builds. Put on one zero, their energies agreed within 0.13 meV per atom in nine of ten, but about one magnetic run in fifty ended in another state."}, "notes": ["The moments are spins alone, and a site's is that within a sphere whose radius is about 0.4 of its atom's shortest bond.", "The values with spin–orbit coupling rest on a further run, with no atom moved and the spins started along c. All the others leave it out.", "Few compounds of Pa have been made, so a missing competing phase is likelier than usual.", "A partly filled 5f shell has several states in r²SCAN, and a calculation can end in one that is up to 0.1 eV per atom above the lowest, with another gap and another ranking of the magnetic orders.", "The moments on protactinium are the spins alone, without the orbital moment, which opposes the spin and is usually as large or larger. The real moments on protactinium, and their order, may be quite different, or they may vanish.", "The fillings of the 5f orbitals in these states weren't compared, so some of the difference between them may not be a coupling of the spins.", "With moments on an open 5f shell, the gap in r²SCAN+rVV10 was typically one to two thirds of HSE06's in our tests, both without spin–orbit coupling, which may narrow them.", "With spin–orbit coupling a gap in r²SCAN+rVV10 is usually too narrow, so it needn't be nearer the real one than the gap without."], "caution": "Some of these results are doubtful; see the notes after them.", "values": {"magnetic_order": "antiferromagnetic", "kind_of_order_is_decided_in_this_method": true, "net_moment_μB_per_formula_unit": 0.0, "site_moments_μB": {"Pa": [1.08, -1.08]}, "with_spin_orbit": {"sizes_of_spin_moments_μB": {"Pa": 0.99}}, "without_it_on_the_same_k_points": {"sizes_of_spin_moments_μB": {"Pa": 1.08}}, "list_of_orders": [{"order": "the ground state's order (spins opposed in all of the Pa–Pa pairs at 4.38 Å, all at 5.75 Å and half at 8.07 Å)", "energy_meV_per_magnetic_atom": -90}, {"order": "spins opposed in all of the Pa–Pa pairs at 4.38 Å, half at 5.75 Å and half at 8.07 Å", "energy_meV_per_magnetic_atom": -89}, {"order": "spins opposed in all of the Pa–Pa pairs at 4.38 Å, none at 5.75 Å and half at 8.07 Å", "energy_meV_per_magnetic_atom": -87}, {"order": "parallel spins", "energy_meV_per_magnetic_atom": 0}]}, "structure": {"cell": {"a": 4.473, "b": 15.305, "c": 11.553}, "sites": [["K", "4c", 0, 0.2458, 0.25], ["Ag", "4c", 0, 0.5348, 0.25], ["Pa", "4a", 0, 0, 0], ["Te", "4c", 0, 0.9237, 0.25], ["Te", "8f", 0, 0.3641, 0.5505]], "relaxed_in": "r²SCAN+rVV10", "starting_structure": "a calculated one from the Open Quantum Materials Database"}, "ground_state": {"method": "r²SCAN+rVV10", "program": "dft", "energy_above_hull_meV_per_atom": 0}, "notes_on_the_results": {"notes": ["By their coarse meshes of k-points, the list's energies can be several meV off.", "Spins are opposed in all of the Pa–Pa pairs at 4.47 Å and in all at 5.78 Å. The spins form alternating (112) layers, 3.4 Å apart.", "This is the lowest state found from ten collinear starts. The list's distances and energies, per Pa, are from rougher runs with fewer k-points, on the structure relaxed from parallel spins. With the two compared states relaxed and with the full k-points, this state lies 109 meV per Pa below parallel spins. The list leaves out further states, from 0.0 up. In the list, the state at 0 is a metal.", "The ground state's band edges weren't searched for again with spin–orbit coupling, so its gap with that may be too wide."]}}